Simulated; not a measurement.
{"formula": "TiNbSn4", "space_group": "I4/mcm", "property": "optical response and colour of a metal", "method": {"name": "r²SCAN", "program": "dft", "known_error": "In our tests on 21 metals, its reflectance near 633 nm missed the measured one by 4 percentage points in the median, but by 19 to 28 in copper, TiN and AuAl₂, and in an earlier test by 38 in VN."}, "notes": ["The spectrum is that of independent particles, without local fields or spin–orbit coupling. The free electrons' damping isn't calculated, but taken as 0.1 eV. The transitions between bands are smeared by 0.1 eV, and their lifetimes, which would smooth peaks and dips, are left out.", "A reflectance is a flat surface's at normal incidence, and the colour is that of its mirror reflection in daylight. They and ε are means over polarisations. The film is free-standing and has that mean ε, and the sunlight is AM1.5G. The sphere is far smaller than the wavelength, and a value for a range is a mean over photon energy. The dip is the lowest clear local minimum from 390 to 750 nm, and its place is only rough.", "The lowest plasmon is taken as the first energy at which ε₁ rises through zero with an ε₂ under 2, or under 5 if that zero is sharp. The strongest peak of energy loss can lie far higher. Over 8 eV ε₁ often grazes zero, so the plasmon can be many eV wide, and another zero could have counted. Its energy hasn't been tested against measurement.", "The remaining notes are on the crystal's structure and ground state.", "r²SCAN puts grey tin, the reference for Sn, about 0.1 eV per atom too far below white tin, the metal (against the real difference in Mehl et al., arXiv:2010.07168). So a metal's formation energy can be about 0.1 eV too high for each Sn atom, as our fit to measured intermetallics also finds, with a wide scatter. That changes its energy above the hull only where elemental Sn is a competing phase."], "values": {"unscreened_plasma_energy_of_free_electrons_eV": 3.41, "least_unscreened_plasma_energy_over_polarisations_eV": 3.07, "polarisation_of_plasmon_and_onset": "along c", "lowest_plasmon_eV": 15.64, "interband_onset_eV": null, "reflectance_percent": {"450 nm": 47, "550 nm": 48, "633 nm": 50, "650 nm": 51}, "permittivity_at_633_nm": {"ε1": 2.1, "ε2": 18}, "dip_in_reflectance": {"wavelength_nm": 400, "reflectance_percent": 47}, "interband_ε2": {"0.5 eV": 47, "0.75 eV": 50, "1 eV": 42, "1.25 eV": 31, "1.5 eV": 25, "2 eV": 17, "3 eV": 17, "5 eV": 10}, "colour_CIELAB": {"L*": 75, "a*": 0, "b*": 0, "C*": 0}, "sunlight_absorbed_by_an_opaque_piece_percent": 44, "daylight_through_a_10_nm_film_percent": 25, "width_of_hyperbolic_range_eV": 0.0, "absorption_of_a_small_sphere_in_water_um2_per_um3": {"400 to 700 nm": 12, "700 to 1350 nm": 5.3}, "mean_interband_ε2_from_800_to_2500_nm": 39}, "structure": {"cell": {"a": 6.923, "c": 11.332}, "sites": [["Ti", "4c", 0, 0, 0], ["Nb", "4a", 0, 0, 0.25], ["Sn", "16l", 0.1579, 0.6579, 0.1321]], "relaxed_in": "r²SCAN", "starting_structure": "a calculated one from the Alexandria database"}, "ground_state": {"method": "r²SCAN", "program": "dft", "energy_above_hull_meV_per_atom": 48, "magnetic_order": "none"}, "notes_on_the_results": {"notes": ["The free electrons' plasma energy is 3.41 eV (3.1 across c and 4.0 along c). The plasmon is given for light polarised along c, where the crystal conducts best. That polarisation's ε₁ first rises through zero at 0.63 eV, but with an ε₂ of 50 that is too damped to count as a plasmon. The lowest zero that is sharp, or has little loss, is the plasmon at 15.64 eV.", "Up to 8 eV, the mean ε₂ of the transitions between bands has a local peak of 22 at 3.7 eV. For light polarised along c, the ε₂ of the transitions between bands is already over 1 at 0.3 eV, the lowest energy that is looked at, so no onset is given. A clear window, in which it stays under 1 just above the plasmon, is looked for only where the plasmon lies under 5 eV.", "At 633 nm, by axis, ε is 3.4 + 16i across c and −0.35 + 22i along c. Depending on the polarisation, it reflects 47% across c and 55% along c, a contrast of 8 points.", "The absorption of a small sphere of it in water has no strong, clear peak between 0.5 and 5 eV, but rises to 46 μm² per μm³ by 5 eV. The sphere's plasmon needs ε₁ near −3.5 and a small ε₂.", "From 1.65 eV to 1.98 eV, ε₁ is negative for one polarisation and positive for another, and that is the widest of several such stretches. But to count as hyperbolic it has to be larger in size than ε₂ in both, and no such range is 0.05 eV wide. Within that stretch it comes nearest at 1.84 eV, where ε is 3.0 + 17i across c and −1.2 + 24i along c."]}, "run_times": {"this_property": ["r²SCAN single point with independent-particle optics (12 atoms, 245 k-points, 180 bands, k·p interpolation between the k-points): 1.7 min on 4 vCPUs (AMD EPYC)."]}}